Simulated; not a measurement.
{"formula": "BaIn2Se4", "space_group": "Cccm", "property": "spin–orbit splittings at the band edges", "method": {"name": "r²SCAN with spin–orbit coupling", "program": "dft", "known_error": "In our tests on 11 semiconductors with no atom heavier than tellurium, r²SCAN's split-off energies were typically 5% under the measured ones (in Carrier and Wei, arXiv:cond-mat/0403409), while its gaps are usually too narrow, and its spin splittings have had only one test against measurement (Sakano et al., arXiv:1205.3005)."}, "notes": ["The bands, and so the gap, were made self-consistent with spin–orbit coupling, with no atom moved.", "The crystal has an inversion, which with time reversal keeps every level twofold, so no band's spins are split.", "The remaining notes are on the crystal's structure and ground state.", "The gap in r²SCAN+rVV10 is typically 20 to 30% too narrow, by our tests."], "caution": "The crystal's structure or ground state is in some doubt; see the notes after the results.", "structure": {"cell": {"a": 6.778, "b": 11.29, "c": 11.413}, "sites": [["Ba", "4a", 0, 0, 0.25], ["In", "8l", 0.0021, 0.2672, 0], ["Se", "8k", 0.25, 0.25, 0.1742], ["Se", "8l", 0.2275, 0.9239, 0]], "relaxed_in": "r²SCAN+rVV10", "starting_structure": "a calculated one from the Open Quantum Materials Database"}, "values": {"r²SCAN_gap_without_the_coupling_eV": 2.41, "r²SCAN_gap_with_the_coupling_eV": 2.28, "valence_top_at": "Γ", "conduction_bottom_at": "Γ", "valence_spin_splitting_meV": 0, "valence_spin_splitting_coefficient_α_eV_Å": 0, "conduction_spin_splitting_meV": 0, "conduction_spin_splitting_coefficient_α_eV_Å": 0}, "measured": ["Measured on BaIn2Se4 (Fddd): band gap 2.62 eV (single crystal, 11 K, optical energy gap)."], "ground_state": {"method": "r²SCAN+rVV10", "program": "dft", "energy_above_hull_meV_per_atom": 7, "magnetic_order": "none"}, "notes_on_the_results": {"notes": ["Without the coupling, neither edge is a threefold level that lies clear of the other bands, so no split-off energy is given.", "The remaining notes are on the crystal's structure and ground state.", "The crystal lies 7 meV per atom above another structure of this formula, one from the Materials Project in space group Fddd."]}, "run_times": {"this_property": ["r²SCAN single point, 2 runs (14 atoms): 12 s (24 k-points) and 27 s (108 k-points) on 4 vCPUs (AMD EPYC).", "r²SCAN single point with band energies (14 atoms, 24 k-points, bands at 44 k-points): 12 s on 16 vCPUs (AMD EPYC).", "r²SCAN single point with band energies, 2 runs (14 atoms, 24 k-points): 14 s (bands at 6 k-points) and 17 s (bands at 9 k-points) on 4 vCPUs (AMD EPYC).", "r²SCAN+SOC single point with band energies (14 atoms, 24 k-points, with a search for the band edges over many further k-points): 22 s on 16 vCPUs (AMD EPYC).", "Together these used 14 vCPU-minutes."]}}